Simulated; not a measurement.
{"formula": "TiPt4In", "space_group": "Cmcm", "property": "plasma frequency and Fermi velocity", "method": {"name": "r²SCAN", "program": "The DFT code and BoltzTraP2 26.3.1", "known_error": "In our tests on 28 metals, its plasma frequencies missed the measured ones by 13% in the median and were mostly too high, most of all in the magnets Fe and FeSn, at 1.7 and 2.6 times the measured."}, "notes": ["BoltzTraP2 interpolated the bands from 1206 irreducible k-points. The sums over the Fermi surface are at 300 K, without spin–orbit coupling. The plasma frequency is Drude's, unscreened. All electrons are taken to have one mean free path λ, which isn't calculated. Correlations that make electrons heavier are left out."], "values": {"plasma_frequency_eV": 3.22, "rms_fermi_velocity_1e5_m_per_s": 3.78, "resistivity_times_mean_free_path_1e-16_ohm_m2": 20.3, "lowest_plasma_frequency_eV": 2.66, "highest_plasma_frequency_eV": 3.54, "resistivity_times_mean_free_path_along_best_axis_1e-16_ohm_m2": 16.8, "resistivity_times_mean_free_path_along_worst_axis_1e-16_ohm_m2": 27.0}, "structure": {"cell": {"a": 3.884, "b": 18.891, "c": 5.511}, "sites": [["Ti", "4c", 0, 0.4219, 0.25], ["Pt", "4a", 0, 0, 0], ["Pt", "4c", 0, 0.5701, 0.25], ["Pt", "8f", 0, 0.147, 0.5031], ["In", "4c", 0, 0.7286, 0.25]], "relaxed_in": "r²SCAN", "starting_structure": "a calculated one from the Alexandria database"}, "ground_state": {"method": "r²SCAN", "program": "dft", "energy_above_hull_meV_per_atom": 54, "magnetic_order": "none"}, "notes_on_the_results": {"notes": ["The plasma frequency is 3.54 eV along a, 3.38 along b and 2.66 along c, with a root mean square of 3.22. On their own k-mesh, these sums have 0.47 states per eV and atom at the Fermi level.", "The resistivity times λ is 16.8 × 10⁻¹⁶ Ω m² along a, 19.5 along b and 27.0 along c, with a harmonic mean of 20.3."]}, "run_times": {"this_property": ["r²SCAN single point with band energies, 8 runs (12 atoms, 240 k-points): from 14 s (bands at 190 k-points) to 26 s (bands at 603 k-points) on 16 vCPUs, summing to 2.5 min.", "BoltzTraP2, band interpolation and Boltzmann transport, 4 runs (12 atoms, 7 bands): from 3 s (81 irreducible k-points) to 11 s (1,206 irreducible k-points) on 4 vCPUs (AMD EPYC), summing to 21 s.", "Together these used 42 vCPU-minutes."]}}